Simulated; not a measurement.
{"film": "amorphous InGaZnO₄ of low density (5.53 g/cm³)", "defect": "a doubly ionised oxygen vacancy", "series": "Oxygen vacancies in whole cells of amorphous In–Ga–Zn oxides, from film to film", "method": "Plane-wave PAW DFT in our DFT code, at the one k-point (¼, ¼, ¼) and at the film's own fixed lattice. r²SCAN found the structures, with the middle of a smooth cutoff at 330 eV in the searches and then at 540 eV. HSE06, DD-PBE0 and HISS are single points at those structures, at 510 eV. DD-PBE0 has 1/ε∞ = 0.292 of exact exchange, by the film's calculated ε∞, and HISS is a double range-separated hybrid. An even number of electrons was relaxed without spin, and then tested for a lower magnetic state in r²SCAN, but not in the hybrids. \"HSE06, relaxed\" has each structure converged again in HSE06. The search alone was at the k-point (½, ½, ½). A site is named by the metals about its O in the perfect film. A vacancy's site is the O's place that is left over when all O are matched to those by the least movement. The vacancy was relaxed at every O, and again with each near O halfway into it. Further starts came from a learned potential, which relaxed nine hard shakes at every O, and annealed the 16 lowest sites for 16 ps at up to 900 K. The neutral vacancy was relaxed at every O and about the lowest ionised forms, with metals drawn together, but had no anneal of its own, which may raise the level. A neutral form counts only if it keeps its electrons, though one that gives them to the conduction band may lie lower. A minimum or a hop wasn't kept if its atoms that move over 0.5 Å (16 or more, for a neutral form) form a chain across the cell, and so join their own images. A glass can relax for good when it's disturbed. So at low or limiting minima the defect was undone and the film relaxed, and any gain of over 0.05 eV was added back there, and at each minimum that is nearer to that film than to the first. That test can miss a gain, so a low site may still owe some of its depth to one. It can also find a gain that a form hadn't taken, which puts that form too high. A vacancy's O was put back in its own place and in other holes, 24 of them for the lowest sites. A minimum's chain across the cell was counted from the first film. But once the search had ended, up to two refused minima of charge +2 were tested further, if they lay over 0.05 eV under the lowest and had no chain as counted from a film that had relaxed for good. Each was kept if it stayed that low after more tests for a gain, and also after allowing for its change against plain vacancies in a cell four times as large. A gain that those tests found was also added back at any kept minimum that is nearer to its film than to every earlier one. The table's energies are r²SCAN single points at 540 eV on the search's structures. An O's lowest minimum may also be one that the search for hops came upon, and the low sites were searched hardest. The cell's lowest were relaxed again at 540 eV. A linear fit of ours, of the hybrids' energies to interatomic distances, then picked any further minima of charge +2 that a hybrid might put under the lowest, and up to three of those were converged too. One was passed over if it lay in another relaxed film, or if its own or a neighbour's undoing showed a gain in r²SCAN, or by that fit one of over half its depth in a hybrid. No value is the fit's. A formation energy has the Fermi level at the same method's conduction edge, with the atoms at rest, counts O from ½O₂ and H from ½H₂, and has Kumagai and Oba's correction for a charge's images, as the mean over the cell's converged structures at that charge. The level is the Fermi level at which the lowest forms that were found at the two charges tie, wherever they lie in the cell. It's counted from that edge, so one in the gap is negative. Lengths, charges and harmonic wavenumbers are r²SCAN's. In, Ga and Zn count as bonded to O within 2.65, 2.35 and 2.5 Å, and to H within 2.45, 2.2 and 2.25. A bond to O is broken or made if it passes that by 0.15 Å on both sides.", "film's_making": "The film is modelled by 8 cubic, periodic and stoichiometric cells of 168 atoms, with no surface and no hydrogen of their own. A learned potential cooled each from a melt, at 10 K/ps from 1,900 to 700 K, in a swollen box that it then released, which left it less dense, with wider voids. r²SCAN relaxed the cells to zero pressure, though a cube keeps a shear stress of about 1 GPa, and aged them: it put a vacancy (neutral, and +2) or a proton at each O, or a hydride beside each metal atom, relaxed, undid that and relaxed again, and kept any form that was over 0.04 eV lower with no O–O or metal–metal bond. A wider search can still find lower ones. A sputtered or ALD film isn't made so, and its structure may differ.", "known_errors": "In six cells of different compositions, r²SCAN's search for the ionised vacancy went on with more starts at every O, about 65% more hops and a longer anneal at 1,000 K, which lowered the lowest site in two, by 0.05 and 0.15 eV (2 and 10% of the long-range barrier). None of those cells was of lowered density. A minimum that is nearer to several relaxed films than to the first takes the greatest of their gains, which may be too much. At the search's own sites every method takes r²SCAN's gain, which the lowest has in about a third of the cells. Some of a site's depth in a hybrid may be a gain of the film's that r²SCAN lacks. The remaining tests were of defects at single sites in such films. Forms in five compositions were relaxed again in cells eight times as large, in r²SCAN at the lower cutoff and with no new search. Some bare vacancies then gave their electrons to the band, and fell by 0.4 to 1.5 eV (30% of r²SCAN's gap or more), so the small cell can hold forms that a film wouldn't. They were all three neutral ones whose filled level lay within 0.3 eV of the conduction edge, three of 13 from there to 0.7, and seven of nine at +1 within 0.6, but none of 13 deeper forms. With electrons kept at the defect, 39 levels moved by 0.05 eV (root mean square; 4% of that gap), and 81 formation energies by 0.06, but 20 others, in which more than five atoms move over 0.5 Å, by 0.18 (15%). At the same structures, 16 r²SCAN levels differed in VASP by 0.04 eV, and 40 formation energies by 0.07 (root mean squares; 3 and 5% of the gap). From each method's conduction edge, 29 levels lay on average 0.57 eV higher in r²SCAN than in the RPA with G₀W₀'s edge, and 0.40 higher in HSE06 (19 and 14% of G₀W₀'s gap). DD-PBE0's and HISS's differed from the RPA's by 2 and 5% of it (root mean squares), though their gaps are 17% wider.", "lab_check": "We found no measured thermodynamic level or formation energy of this defect in an amorphous film, so those and their trends with composition are unchecked. In crystalline ZnO, each method makes the vacancy deep, with no stable +1 charge, as is observed. Its filled level's depth there was 32% (1.0 eV) less than its absorption peak's energy in HSE06, which misses our bar of 0.8 eV, and 9 to 11% less in DD-PBE0 and HISS. With no bar set, 53 neutral vacancies' filled levels in amorphous InGaZnO₄ were compared with the mean optical depths of states in two sorts of transistor, which were put down to vacancies only by comparison with DFT. On average HSE06's were 17 and 31% too shallow, DD-PBE0's 36 and 13% too deep, and HISS's within 15%. HSE06's gap of amorphous InGaZnO₄ is 21% under measured ones, and DD-PBE0's and HISS's are 8 to 9% over.", "cell": {"name": "cell 8", "atoms": "In24 Ga24 Zn24 O96", "side_Å": 13.19, "film's_density_g/cm³": 5.53, "defects_per_cm³": "4e+20"}, "table_in_r²SCAN": {"columns": "the O that was taken out and its metals; after a plain relaxation, the O whose place is vacant, the furthest move of an atom in Å and the energy; and the energy of the lowest minimum that was found with the first O's place vacant. Energies are in eV, over the table's lowest.", "rows": ["72 InGaZn 72 0.9 1.30 1.20", "73 Ga2Zn 73 1.1 1.63 1.31", "74 GaZn2 162 1.8 0.66 1.21", "75 InGaZn2 75 0.5 1.39 1.04", "76 In3Zn 76 0.6 1.13 0.97", "77 In2Zn 77 0.8 1.42 1.42", "78 InGaZn 78 0.8 1.66 1.25", "79 In2Ga 79 1.1 1.44 1.24", "80 InGa2Zn 80 0.6 1.70 1.70", "81 In4 81 1.4 0.93 0.93", "82 In4 82 1.0 1.03 0.83", "83 In3Ga 123 2.3 0.25 none", "84 InGaZn2 84 0.5 2.30 2.30", "85 In2Zn 85 0.7 1.28 1.23", "86 GaZn2 86 1.3 1.55 1.53", "87 InGa2Zn 87 0.6 0.86 0.12", "88 InGa2 88 1.1 2.19 1.65", "89 In2Ga 89 0.8 1.99 1.99", "90 In2Zn2 90 0.5 2.12 1.90", "91 InGaZn 91 1.5 1.47 1.47", "92 Ga2Zn 92 0.8 1.71 1.07", "93 InGa2 128 1.4 2.54 2.67", "94 InGaZn 94 1.9 0.66 0.56", "95 InGaZn 95 0.5 2.55 2.53", "96 Ga2Zn 96 1.1 2.87 2.44", "97 InZn2 97 0.7 0.34 0.32", "98 GaZn2 98 1.6 0.14 0.13", "99 InGa2Zn 109 2.2 1.28 1.68", "100 InGaZn 100 0.9 0.32 0.18", "101 Ga3 142 1.6 2.64 1.96", "102 GaZn3 100 1.4 1.00 0.53", "103 Ga2Zn 103 1.7 2.04 2.04", "104 InGa2 104 0.8 1.66 1.55", "105 InGa2Zn 105 1.2 3.19 3.19", "106 InGaZn 106 0.9 1.56 1.56", "107 Ga2Zn 134 2.0 2.03 2.21", "108 In3Ga 108 0.8 1.37 1.37", "109 In3Zn 109 0.6 0.94 0.64", "110 Ga2Zn 146 2.8 1.02 1.26", "111 In2Zn 111 1.2 0.91 0.91", "112 Ga2Zn 112 1.6 0.95 0.67", "113 GaZn3 113 0.8 1.97 1.97", "114 InZn2 114 1.1 0.73 0.50", "115 InGa2 115 1.2 1.28 1.11", "116 InGaZn 116 1.3 2.12 2.12", "117 InZn3 117 0.6 1.54 1.54", "118 In2Zn2 118 1.1 0.74 0.74", "119 InGa2Zn 119 1.4 0.08 0.08", "120 In3Zn 120 0.6 0.96 0.50", "121 InGaZn 121 1.1 1.85 1.85", "122 In2Zn 122 1.2 0.43 0.29", "123 In2GaZn 123 0.6 0.25 0.18", "124 InGa2 124 1.0 2.13 1.62", "125 In3Ga 125 0.8 1.76 1.76", "126 In2Zn 126 0.8 1.10 0.92", "127 In4 127 0.4 1.69 1.69", "128 In2Ga2 128 1.1 1.14 1.14", "129 GaZn3 129 0.8 0.97 0.95", "130 InGaZn 130 1.6 1.63 1.63", "131 InGaZn2 131 0.7 1.85 1.85", "132 In3Zn 132 1.2 0.32 0.32", "133 In2Zn 133 0.5 2.12 1.80", "134 Ga3 134 1.2 2.50 2.03", "135 InGaZn2 135 0.8 1.88 1.50", "136 In2Ga2 136 0.7 0.92 0.69", "137 InGa2 137 1.1 1.74 1.47", "138 InGa2Zn 138 0.9 2.72 2.70", "139 In2GaZn 139 0.9 1.06 0.98", "140 InZn2 140 0.7 1.09 1.08", "141 GaZn2 141 1.1 1.72 1.72", "142 Ga2Zn2 142 0.5 1.24 1.24", "143 Ga2Zn 143 0.8 2.66 2.50", "144 Ga2Zn 144 1.6 1.25 1.15", "145 In3 145 0.7 1.44 0.83", "146 Ga2Zn 146 1.2 1.02 1.02", "147 In3 147 1.1 0.54 0.35", "148 In3Zn 148 1.2 1.46 1.46", "149 InGa2 148 2.7 1.46 none", "150 In3Zn 150 0.7 1.00 0.85", "151 In3Zn 151 1.2 0.88 0.81", "152 In2Ga 152 1.3 1.65 1.65", "153 In2Zn 153 0.6 1.74 1.61", "154 GaZn2 154 1.5 0.83 0.80", "155 Ga2Zn 155 0.9 1.50 1.50", "156 In2Ga2 156 0.9 1.80 1.80", "157 In3Zn 157 0.6 2.03 2.03", "158 InGa2 158 1.4 3.12 3.03", "159 In2Zn 166 1.8 0.66 none", "160 InGaZn 160 1.1 0.81 0.81", "161 In2GaZn 161 1.0 1.61 1.43", "162 GaZn2 162 0.7 0.29 0.00", "163 GaZn3 163 1.1 1.26 0.66", "164 In2Ga 164 0.8 1.91 1.91", "165 In3 165 1.1 1.33 1.33", "166 GaZn2 166 1.7 0.66 0.66", "167 In2Zn2 167 0.5 0.75 0.73"], "after_a_plain_relaxation": {"mean_eV": 1.41, "standard_deviation_eV": 0.68, "mean_by_metals_eV": {"InZn2": "0.72 at 3 sites", "GaZn2": "0.84 at 7 sites", "In2GaZn": "0.97 at 3 sites", "In3Zn": "1.09 at 8 sites", "In3": "1.10 at 3 sites", "In3Ga": "1.13 at 3 sites", "In2Zn2": "1.21 at 3 sites", "In2Zn": "1.21 at 8 sites", "In4": "1.22 at 3 sites", "In2Ga2": "1.29 at 3 sites", "GaZn3": "1.30 at 4 sites", "InGaZn": "1.45 at 11 sites", "InGa2Zn": "1.64 at 6 sites", "Ga2Zn": "1.70 at 11 sites", "In2Ga": "1.74 at 4 sites", "InGaZn2": "1.86 at 4 sites", "InGa2": "2.01 at 8 sites"}}}, "cell's_gap_eV": {"r²SCAN": 1.25, "HSE06": 2.37, "DD-PBE0": 3.49, "HISS": 3.29, "HSE06, relaxed": 2.42}, "lowest_at_charge_+2": [{"site": "O 162 (GaZn2)", "its_metals_in_the_perfect_film_(and_how_many_O_each_has)": "Ga at 1.84 Å (4 O), Zn at 1.97 Å (4 O), Zn at 1.97 Å (4 O)", "film's_change": {"furthest_move": "Zn by 1.69 Å", "move_over_0.5_Å": "1 Zn, 2 O, 1 Ga and 1 In", "bonds_broken": "1 Zn–O", "bonds_made": "1 In–O, 1 Ga–O and 1 Zn–O"}, "atoms_within_3.5_Å_xyz": "O 2.06 0.85 0.13; Zn -2.35 -0.50 0.38; Ga 1.00 2.20 0.64; O 0.09 -0.95 2.41; O -0.92 0.94 -2.39; O -2.02 -1.70 -1.04; Ga -1.63 2.09 -1.11; O -2.62 1.31 0.18; O -0.27 3.06 -0.34; Ga 2.91 -0.32 1.28; Ga -1.67 -0.84 -2.68; O 0.10 -1.42 -2.95; Zn 0.20 -2.84 -1.67; O 0.83 2.08 2.44; O 2.57 -2.06 0.80; In 0.50 -2.87 1.77", "formation_energy_eV": {"r²SCAN": 2.64, "HSE06": 2.86, "DD-PBE0": 3.81, "HISS": 3.76, "HSE06, relaxed": 2.93}}, {"site": "O 119 (InGa2Zn)", "its_metals_in_the_perfect_film_(and_how_many_O_each_has)": "Ga at 1.87 Å (4 O), Ga at 1.87 Å (4 O), Zn at 2.16 Å (5 O), In at 2.59 Å (5 O)", "film's_change": {"furthest_move": "O by 1.37 Å", "move_over_0.5_Å": "4 O, 2 Ga and 2 Zn", "bonds_broken": "1 In–O and 1 Zn–O", "bonds_made": "2 Ga–O and 1 Zn–O"}, "atoms_within_3.5_Å_xyz": "O -0.89 -0.02 1.29; Ga 0.30 -1.49 1.16; O 1.93 -1.12 0.38; Zn 1.57 -0.84 -1.55; O 1.66 1.16 -1.69; Ga -2.62 -0.18 0.71; Ga -0.50 1.75 2.06; O -0.62 2.72 0.48; In 1.26 2.63 -0.37; O -0.09 -2.95 0.10; O 0.11 -1.51 -2.63; O 1.20 1.24 2.62; O -2.92 -1.68 -0.25; O -3.08 1.37 -0.28; O 0.59 -1.64 2.97", "formation_energy_eV": {"r²SCAN": 2.72, "HSE06": 2.88, "DD-PBE0": 3.84, "HISS": 3.74, "HSE06, relaxed": 2.93}}, {"site": "O 119 (InGa2Zn)", "its_metals_in_the_perfect_film_(and_how_many_O_each_has)": "Ga at 1.87 Å (4 O), Ga at 1.87 Å (4 O), Zn at 2.16 Å (5 O), In at 2.59 Å (5 O)", "film's_change": {"furthest_move": "O by 1.43 Å", "move_over_0.5_Å": "8 O, 2 Ga, 1 Zn and 1 In", "bonds_broken": "2 In–O, 2 Ga–O and 1 Zn–O", "bonds_made": "1 In–O and 3 Ga–O"}, "atoms_within_3.5_Å_xyz": "O -0.94 -0.02 1.12; Ga 0.30 -1.43 1.17; O 1.91 -1.16 0.32; Zn 1.53 -0.79 -1.58; Ga -0.57 1.73 1.81; O 1.67 1.20 -1.69; O 1.26 1.57 1.78; Ga -2.68 -0.21 0.61; In 1.35 2.53 -0.17; O -0.72 2.78 0.29; O 0.05 -1.59 -2.53; O -0.11 -2.98 0.24; O 0.56 -1.30 3.00; O -2.95 -1.73 -0.31; O -3.16 1.34 -0.36", "formation_energy_eV": {"r²SCAN": 2.73, "HSE06": 2.84, "DD-PBE0": 3.78, "HISS": 3.61, "HSE06, relaxed": 2.88}}], "lowest_at_charge_0,_from_216_starts": [{"site": "O 122 (In2Zn)", "trapped_electrons": {"of_the_highest_filled_level": "In with 3 O has 20% (and gains 0.56 e), In with 4 O has 18% (and gains 0.54 e)", "closest_of_those_metals": "In–In at 2.81 Å, against 3.29 in the perfect film"}, "film's_change": {"furthest_move": "Zn by 0.80 Å", "move_over_0.5_Å": "1 Zn", "bonds_made": "1 Zn–O"}, "atoms_within_3.5_Å_xyz": "In -0.16 0.23 1.77; In 1.25 -1.58 0.14; O 2.04 1.77 0.17; Zn 0.69 2.44 -1.19; O -1.97 -0.82 2.15; O 2.97 -0.89 -0.97; Zn -1.82 -2.47 1.32; O -0.41 2.14 2.54; O 0.14 -3.04 1.42; O 0.73 -3.00 -1.38; O -2.80 1.77 -1.13", "formation_energy_eV": {"r²SCAN": 2.8, "HSE06": 2.6, "DD-PBE0": 2.66, "HISS": 2.97, "HSE06, relaxed": 2.61}}, {"site": "O 165 (In3)", "trapped_electrons": {"of_the_highest_filled_level": "In with 3 O has 16% (and gains 0.67 e), In with 4 O has 12% (and gains 0.45 e)", "closest_of_those_metals": "In–In at 2.83 Å, against 3.68 in the perfect film"}, "film's_change": {"furthest_move": "Zn by 1.22 Å", "move_over_0.5_Å": "1 Zn, 1 In and 1 O", "bonds_broken": "1 Zn–O", "bonds_made": "1 Zn–O"}, "atoms_within_3.5_Å_xyz": "In -1.02 0.54 -0.57; In 0.73 0.70 1.66; In 0.70 -2.15 -0.14; O 2.15 -0.85 0.83; O -0.59 -2.13 -1.74; O -0.71 0.53 -2.68; O -2.89 -0.35 -0.76; O -1.11 2.70 -0.81; O -0.41 -2.68 1.72; O 2.20 -1.52 -1.86; O 0.32 2.75 1.91; In 0.54 -1.03 -3.22", "formation_energy_eV": {"r²SCAN": 2.82, "HSE06": 2.54, "DD-PBE0": 2.58, "HISS": 2.82, "HSE06, relaxed": 2.54}}], "level_(+2/0)_from_the_conduction_edge_eV": {"r²SCAN": 0.08, "HSE06": -0.15, "DD-PBE0": -0.6, "HISS": -0.4, "HSE06, relaxed": -0.17}, "methods_agree_on_its_sign": false, "notes": ["The defect was undone at 40 minima of charge +2, and gains of up to 0.53 eV were added back at 5 of all 452.", "In the search's r²SCAN a refused minimum lay 0.29 eV (23% of the long-range barrier) under the lowest site, in a film that had relaxed for good, with the gain that was then known added back. It wasn't kept, as its own or a neighbouring minimum's test found a still lower film, though it may not have taken all that gain."], "run_times": ["rough r²SCAN relaxations of a search, in our DFT code, 116 runs (167 atoms): 230 to 1,392 s each on 4 vCPUs (AMD EPYC, Intel Xeon).", "relaxations with a learned potential, and not DFT, 2 runs (167 atoms): 92 to 102 s each on one shared H100.", "anneals by molecular dynamics, and relaxations with a learned potential, and not DFT, 2 runs (167 atoms): 260 to 274 s each on one shared H100.", "r²SCAN single points at the search's sites, with the search for lower states, in our DFT code, 7 runs (167 atoms): 1,536 to 5,917 s each on 8 vCPUs (AMD EPYC, Intel Xeon).", "r²SCAN relaxation and single point, in our DFT code, 11 runs (167 to 168 atoms): 182 to 598 s each on 8 vCPUs (AMD EPYC, Intel Xeon).", "single points in HSE06, DD-PBE0, HISS, with the search for lower states, in our DFT code, 7 runs (167 atoms): 40 to 65 s each on one H100.", "HSE06 relaxation and single point, in our DFT code, 5 runs (167 atoms): 22 to 27 s each on one H100.", "single points in HSE06, DD-PBE0, HISS, with the search for lower states, in our DFT code (168 atoms): 68 s on one H200.", "HSE06 relaxation and single point, in our DFT code (168 atoms): 33 s on one H200.", "rough r²SCAN relaxations of a search, in our DFT code (168 atoms): 42 s on 8 vCPUs (AMD EPYC).", "single points in r²SCAN, HSE06, DD-PBE0, HISS, with the search for lower states, in our DFT code (168 atoms): 132 s on one H200.", "single points in HSE06, with the search for lower states, in our DFT code (168 atoms): 52 s on one H200.", "the whole cell's rough r²SCAN force constants, by finite differences, in our DFT code, 15 runs (167 atoms): 6,217 to 15,205 s each on 4 vCPUs (AMD EPYC, Intel Xeon).", "single points in HSE06, DD-PBE0, HISS, with the search for lower states, in our DFT code, 12 runs (167 atoms): 615 to 4,343 s each on 16 vCPUs (AMD EPYC, Intel Xeon).", "HSE06 relaxation and single point, in our DFT code, 5 runs (167 atoms): 364 to 803 s each on 16 vCPUs (AMD EPYC, Intel Xeon).", "r²SCAN saddle search and single point, in our DFT code, 9 runs (167 atoms): 233 to 537 s each on 8 vCPUs (AMD EPYC, Intel Xeon).", "HSE06 saddle search and single point, in our DFT code, 7 runs (167 atoms): 793 to 4,394 s each on 16 vCPUs (AMD EPYC, Intel Xeon).", "HSE06 saddle search and single point, in our DFT code, 2 runs (167 atoms): 30 s each on one H100.", "the whole cell's rough r²SCAN force constants, by finite differences, in our DFT code (167 atoms): 142 s on one H100.", "the molecule O₂ in each method, in our DFT code (2 atoms): 229 s on 8 vCPUs (AMD EPYC)."]}